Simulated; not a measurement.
{"subject": "Diffusion of H as an interstitial along the coincidence interface of Al-terminated θ-CuAl2(001) with Ti(0001)", "series": ["Interstitials diffusing along the coincidence interface of Al-terminated θ-CuAl2(001) with Ti(0001), in which the moving element changes", "Diffusion of H as an interstitial along interfaces of CuAl2 (θ phase), in which the liner or cap changes"], "method": "Plane-wave PAW r²SCAN, at a cutoff of 510 eV, with no spin–orbit coupling, zero-point energy, tunnelling or entropy. The periodic cell has 150 sites and one defect, 8.5 Å from its images. Its size is fixed, as are the atoms at its second interface, 12.4 Å away through the CuAl2 and 9.2 Å on the other side. The perfect crystal's cell has 96 sites, and meshes that are about as dense. A learned potential proposed the defect's forms and the hops between them, some of several atoms at once, from 4.5 Å into the CuAl2, where heights are negative, to 1.0 Å beyond the interface. The guest wasn't tried on the sites of the Ti or inside that, where it may lie lower. An optimiser of ours then relaxed on r²SCAN's forces the forms that might be lowest, and the forms and saddles of the lowest routes, aiming at 0.03 eV/Å, on 4 k-points and with a Gaussian smearing of 0.25 eV. Those runs had no spin. For some lesser hop it found only a path that stays under the route's top, and no saddle. Hops in which atoms pass from site to site in a ring round the cell, or that take an antisite about half its width from the rest of the defect, were left out. Each relaxed hop was traced from end to end, in steps that move no atom by more than about 0.7 Å, so a short one may have no points but its ends and its top. No frequencies were calculated. Each energy is a single point on 26 k-points, with a search for lower electronic states, extrapolated from a smearing of 0.15 eV. There the program solves a few k-points and interpolates to the rest, and the search's trials take a coarser mesh. The other methods are such single points on r²SCAN's deciding structures, on 26 k-points, scaled to their own volume of CuAl2: PBEsol (480 eV, lengths × 1.0011) and RPBE (480 eV, lengths × 1.0199). Lengths, charges and moments are r²SCAN's. A route is a chain of hops that carries H on without end, at least partly along the named direction, and its migration barrier is its highest point over that defect's lowest form. Each migration barrier counts from the lowest state in its own cell, so where the interface binds the mover it can have a higher one than the crystal and still carry more.", "known_errors": "In random cases without a gap, a second search, twice as hard and on another potential, changed the easiest direction's value by 0.03 eV on average (2% of the mean value), and by over 0.1 eV in 4 of 32, and the other direction's by 0.02 eV on average (1% of the mean value), and by over 0.1 eV in 3 of 32. In tests, mostly of metals' grain boundaries, a new search in a cell of about twice the area changed the easiest direction's value by 0.15 eV on average (8% of the mean value), and by over 0.1 eV in 7 of 12, and the other direction's by 0.13 eV on average (6% of the mean value), and by over 0.1 eV in 3 of 11. One ordered boundary or interface at 0 K isn't a real one, which is more disordered and has many routes.", "lab_check": "This sort missed its lab check, of activation energies along wires' interfaces. Differences between liners or caps were off by 0.39 eV, or 128% of their measured size. Real liners and caps are often amorphous, and ours are crystals.", "clean_interface": {"method": "r²SCAN", "surface_cells_of_wire_and_partner": [3, 15], "angle_between_their_shortest_lattice_vectors_deg": 15.0, "wire_strain_percent": 0, "partner_principal_strains_percent": [0.1, -3.6], "wire_thickness_A": 12.4, "partner_thickness_A": 9.3, "wire_atoms_in_a_full_layer": 18, "wire_atoms_added_at_the_interface": 0, "wires_outer_layers": [{"atoms": 18, "spacing_from_the_partners_first_layer_A": 2.48}], "pairs_across_the_interface": {"Al-Ti": {"shortest_A": 2.63, "within_3.37_A": {"pairs_per_nm2": 43.5, "mean_A": 2.87}}, "Cu-Ti": {"shortest_A": 2.8, "within_3.5_A": {"pairs_per_nm2": 5.6, "mean_A": 2.9}}}, "work_of_separation_J_m2": 3.29, "parted_face": "The faces keep the interface's own arrangement or number of atoms, so they aren't both perfect.", "work_of_adhesion_against_a_perfect_face_J_m2": 3.26, "work_of_parting_one_layer_within_the_wire_J_m2": 2.17, "partner": "Every layer of it has distorted, by 0.51 to 0.76 Å.", "doubts": ["Some of these results are doubtful; see the notes after them."], "found_by": "learned potentials' searches over translations and the number of the wire's formula units, with the lowest forms relaxed in r²SCAN. The orientation and termination were chosen, and the interface was kept sharp.", "notes_on_the_results": {"doubts": ["It has an electronic state 0.10 eV a cell below the one in which it was relaxed."]}}, "doubts": ["Some of these results are doubtful; see the notes after them."], "in_the_perfect_crystal": [{"defect": "H as an interstitial", "searched": {"PET-MAD": {"starts": 31, "forms": 3, "paths": 24}, "r²SCAN": {"forms": 1, "paths": 1}}, "forms": [{"form": "A", "H": {"neighbours_A": {"Al": [1.63, 1.63]}, "next_atom_beyond_those_A": 2.8, "Voronoi_volume_A3": 11.4, "Bader_charge_e": -0.94}, "over_the_lowest_form_eV": {"r²SCAN": 0.0}}], "main_hops": [{"hop": 1, "between_forms": ["A", "A"], "atoms_that_move_A": [["H", 2.4]], "H_at_the_top": {"neighbours_A": {"Al": [1.91, 1.91, 1.91, 1.91]}, "next_atom_beyond_those_A": 2.99, "Voronoi_volume_A3": 10.1, "Bader_charge_e": -1.25}, "top_over_its_two_ends_eV": {"r²SCAN": [0.09, 0.09]}, "top_over_the_lowest_form_eV": {"r²SCAN": 0.09}}], "lowest_route_in_any_direction": {"hops_in_a_repeat": 2, "repeat_A": 4.8, "highest_hop": 1, "migration_barrier_eV": {"r²SCAN": 0.09, "PBEsol": 0.01, "RPBE": 0.12}}}], "structures": {"of": "H as an interstitial, at the interface, relaxed in r²SCAN", "cell_A": [[6.0007, 6.0007, 0.0], [-12.0015, 6.0007, 0.0], [-1.7239, -0.3663, 21.6312]], "interface_at_z_A": 10.82, "symbols": "Cu Cu Cu Cu Cu Cu Al Al Al Al Al Al Al Al Al Al Al Al Ti Ti Ti Ti Ti Ti Ti Ti Ti Ti Ti Ti Ti Ti Ti Cu Cu Cu Cu Cu Cu Al Al Al Al Al Al Al Al Al Al Al Al Cu Cu Cu Cu Cu Cu Al Al Al Al Al Al Al Al Al Al Al Al Cu Cu Cu Cu Cu Cu Al Al Al Al Al Al Al Al Al Al Al Al Cu Cu Cu Cu Cu Cu Al Al Al Al Al Al Al Al Al Al Al Al Ti Ti Ti Ti Ti Ti Ti Ti Ti Ti Ti Ti Ti Ti Ti Ti Ti Ti Ti Ti Ti Ti Ti Ti Ti Ti Ti Ti Ti Ti Ti Ti Ti Ti Ti Ti Ti Ti Ti Ti Ti Ti Ti Ti Ti H", "lowest_form_A": [[-4.83, 5.66, 0.28], [-3.94, 8.69, 21.19], [-8.02, 9.75, 20.71], [-11.01, 6.67, 20.82], [-2.58, 4.21, 20.7], [0.56, 7.34, 20.68], [-6.83, 7.6, 20.86], [-7.43, 2.85, 21.2], [-4.1, 6.19, 21.25], [-4.16, 10.4, 0.41], [-1.38, 0.16, 21.08], [-7.83, 8.62, 0.28], [-9.13, 5.1, 21.09], [-0.52, 2.74, 21.1], [-0.83, 5.59, 21.53], [-1.54, 2.36, 0.47], [1.98, 5.35, 20.95], [-4.91, 3.7, 20.84], [3.6, 5.19, 18.62], [-7.49, 8.6, 18.37], [0.92, 6.16, 18.39], [1.77, 3.11, 19.14], [-9.32, 6.45, 18.86], [-2.06, 6.85, 19.25], [-0.96, 4.06, 18.81], [-0.3, 1.35, 18.57], [-5.5, 10.45, 19.29], [-4.8, 7.58, 18.87], [-3.84, 4.97, 18.5], [-3.01, 1.9, 19.3], [-6.55, 5.34, 19.23], [-6.14, 2.64, 18.61], [-8.75, 3.72, 18.66], [-3.82, 7.81, 1.31], [-6.72, 4.52, 1.49], [-10.01, 7.78, 1.39], [-6.87, 10.85, 1.3], [2.04, 7.75, 1.38], [-1.0, 4.82, 1.38], [-2.82, 9.74, 2.6], [-4.89, 5.79, 2.72], [0.03, 8.6, 2.71], [-7.89, 6.68, 2.38], [3.03, 3.84, 2.57], [-10.81, 5.7, 2.66], [-5.98, 8.69, 2.45], [4.12, 6.76, 2.62], [-3.0, 3.81, 2.57], [1.08, 5.74, 2.64], [0.05, 2.77, 2.64], [-1.95, 6.8, 2.58], [-6.93, 4.79, 3.85], [-3.95, 7.84, 3.77], [-6.88, 10.74, 3.72], [-9.89, 7.76, 3.77], [-0.95, 4.78, 3.77], [-3.9, 1.76, 3.77], [-6.0, 6.86, 5.0], [-1.89, 8.75, 5.02], [-3.02, 5.77, 4.94], [-4.87, 9.84, 4.98], [0.04, 0.81, 4.96], [-7.88, 8.74, 4.94], [-8.94, 5.75, 5.01], [1.12, 3.84, 4.96], [0.02, 6.85, 4.96], [-1.86, 2.73, 4.94], [3.05, 5.69, 4.93], [-4.86, 3.82, 4.98], [-3.95, 7.84, 6.2], [-6.9, 4.78, 6.24], [-9.94, 7.79, 6.18], [-6.89, 10.76, 6.15], [-3.9, 1.75, 6.15], [-0.97, 4.82, 6.14], [-2.92, 9.85, 7.46], [-4.93, 5.84, 7.36], [-5.88, 2.71, 7.34], [-7.87, 6.84, 7.38], [3.13, 3.75, 7.33], [-10.88, 5.77, 7.4], [-5.96, 8.76, 7.42], [-1.83, 0.79, 7.22], [-3.06, 3.88, 7.26], [1.17, 5.65, 7.26], [-0.02, 2.8, 7.28], [-1.91, 6.9, 7.24], [-6.82, 4.7, 8.7], [-3.9, 7.85, 8.69], [-6.89, 10.8, 8.65], [-10.01, 7.84, 8.62], [-1.07, 4.98, 8.53], [-3.74, 1.66, 8.53], [-5.96, 6.81, 9.85], [-1.49, 8.3, 9.53], [-3.46, 5.64, 9.66], [-4.78, 10.01, 9.68], [-0.38, 1.16, 9.5], [-7.92, 8.72, 9.79], [-8.87, 5.82, 9.71], [0.58, 3.68, 9.8], [0.55, 6.46, 9.77], [-2.21, 3.21, 9.77], [2.94, 5.26, 9.63], [-5.0, 3.27, 9.95], [-3.28, 1.27, 11.39], [-8.47, 9.59, 12.39], [-0.0, 7.66, 12.12], [1.29, 4.99, 11.97], [-10.32, 7.74, 11.4], [-3.28, 8.15, 11.48], [-1.42, 5.45, 11.35], [-0.88, 2.48, 12.06], [-6.78, 11.56, 11.55], [-5.95, 8.88, 11.86], [-4.84, 6.1, 12.35], [-3.5, 3.9, 12.08], [-7.82, 6.96, 11.92], [-7.05, 4.33, 11.51], [-9.8, 4.86, 12.14], [3.78, 5.71, 14.0], [-7.2, 8.36, 14.54], [1.14, 6.06, 14.42], [1.45, 3.3, 14.1], [-9.44, 6.85, 14.07], [-2.11, 6.97, 13.96], [-0.98, 4.49, 14.0], [-0.07, 1.18, 14.47], [-5.75, 10.57, 14.07], [-4.52, 8.12, 14.13], [-3.58, 4.88, 14.69], [-3.17, 2.21, 14.09], [-6.86, 5.77, 14.16], [-5.62, 3.43, 14.04], [-8.35, 3.62, 14.22], [-3.03, 0.6, 16.5], [-8.69, 9.93, 16.12], [-0.29, 7.56, 16.03], [0.72, 4.22, 16.62], [-10.23, 7.71, 16.62], [-2.91, 7.9, 16.69], [-1.74, 5.43, 16.64], [-1.47, 2.74, 16.34], [-12.52, 5.41, 16.67], [-5.41, 9.0, 16.64], [-5.09, 6.35, 16.35], [-4.16, 3.0, 16.69], [-7.73, 6.59, 16.65], [-6.67, 4.17, 16.57], [-9.85, 5.04, 16.22], [-1.79, 7.11, 12.12]], "top_of_the_easiest_route_A": [[-4.83, 5.66, 0.28], [-3.94, 8.69, 21.19], [-8.02, 9.75, 20.71], [-11.01, 6.67, 20.82], [-2.58, 4.21, 20.7], [0.56, 7.34, 20.68], [-6.83, 7.6, 20.86], [-7.43, 2.85, 21.2], [-4.1, 6.19, 21.25], [-4.16, 10.4, 0.41], [-1.38, 0.16, 21.08], [-7.83, 8.62, 0.28], [-9.13, 5.1, 21.09], [-0.52, 2.74, 21.1], [-0.83, 5.59, 21.53], [-1.54, 2.36, 0.47], [1.98, 5.35, 20.95], [-4.91, 3.7, 20.84], [3.6, 5.19, 18.62], [-7.49, 8.6, 18.37], [0.92, 6.16, 18.39], [1.77, 3.11, 19.14], [-9.32, 6.45, 18.86], [-2.06, 6.85, 19.25], [-0.96, 4.06, 18.81], [-0.3, 1.35, 18.57], [-5.5, 10.45, 19.29], [-4.8, 7.58, 18.87], [-3.84, 4.97, 18.5], [-3.01, 1.9, 19.3], [-6.55, 5.34, 19.23], [-6.14, 2.64, 18.61], [-8.75, 3.72, 18.66], [-3.82, 7.8, 1.31], [-6.72, 4.51, 1.49], [-10.01, 7.77, 1.39], [-6.87, 10.84, 1.3], [2.06, 7.72, 1.38], [-1.0, 4.82, 1.38], [-2.82, 9.73, 2.6], [-4.88, 5.77, 2.72], [0.05, 8.59, 2.71], [-7.88, 6.67, 2.37], [3.04, 3.82, 2.57], [-10.81, 5.69, 2.66], [-5.97, 8.67, 2.45], [4.13, 6.75, 2.63], [-2.99, 3.79, 2.58], [1.09, 5.72, 2.64], [0.06, 2.76, 2.63], [-1.94, 6.79, 2.59], [-6.92, 4.77, 3.85], [-3.95, 7.82, 3.77], [-6.87, 10.71, 3.72], [-9.88, 7.74, 3.77], [-0.95, 4.76, 3.76], [-3.89, 1.74, 3.78], [-5.99, 6.84, 5.01], [-1.89, 8.72, 5.02], [-3.02, 5.75, 4.94], [-4.86, 9.82, 4.98], [0.04, 0.78, 4.95], [-7.87, 8.72, 4.94], [-8.94, 5.72, 5.0], [1.13, 3.82, 4.95], [0.03, 6.83, 4.97], [-1.85, 2.7, 4.94], [3.06, 5.66, 4.93], [-4.85, 3.8, 4.98], [-3.94, 7.81, 6.2], [-6.89, 4.74, 6.24], [-9.93, 7.77, 6.16], [-6.88, 10.73, 6.16], [-3.89, 1.73, 6.15], [-0.96, 4.79, 6.13], [-2.89, 9.8, 7.47], [-4.92, 5.82, 7.36], [-5.88, 2.67, 7.35], [-7.86, 6.82, 7.36], [3.14, 3.73, 7.34], [-10.86, 5.73, 7.38], [-5.94, 8.74, 7.43], [-1.82, 0.75, 7.21], [-3.05, 3.85, 7.27], [1.19, 5.61, 7.25], [-0.01, 2.76, 7.25], [-1.91, 6.87, 7.25], [-6.79, 4.65, 8.7], [-3.9, 7.82, 8.72], [-6.86, 10.77, 8.68], [-9.99, 7.8, 8.59], [-1.06, 4.95, 8.52], [-3.71, 1.63, 8.54], [-5.98, 6.77, 9.84], [-1.49, 8.25, 9.56], [-3.49, 5.6, 9.66], [-4.69, 10.02, 9.67], [-0.38, 1.16, 9.47], [-7.94, 8.68, 9.78], [-8.79, 5.83, 9.71], [0.65, 3.66, 9.75], [0.54, 6.43, 9.74], [-2.2, 3.21, 9.79], [2.98, 5.26, 9.65], [-4.99, 3.23, 9.96], [-3.34, 1.28, 11.38], [-8.45, 9.64, 12.36], [-0.04, 7.6, 12.1], [1.26, 4.96, 11.94], [-10.28, 7.68, 11.35], [-3.22, 8.11, 11.55], [-1.45, 5.49, 11.38], [-0.76, 2.55, 12.04], [-6.62, 11.55, 11.53], [-5.91, 8.88, 11.81], [-4.85, 6.11, 12.36], [-3.48, 3.91, 12.08], [-7.78, 6.99, 11.94], [-7.02, 4.33, 11.51], [-9.76, 4.86, 12.14], [3.81, 5.78, 13.96], [-7.2, 8.37, 14.52], [1.17, 6.06, 14.38], [1.47, 3.33, 14.1], [-9.44, 6.87, 14.05], [-2.09, 6.98, 13.93], [-0.96, 4.52, 14.01], [-0.04, 1.21, 14.49], [-5.75, 10.58, 14.06], [-4.52, 8.12, 14.13], [-3.58, 4.9, 14.69], [-3.24, 2.27, 14.24], [-6.86, 5.77, 14.17], [-5.64, 3.44, 14.01], [-8.35, 3.62, 14.2], [-3.03, 0.61, 16.52], [-8.68, 9.95, 16.09], [-0.27, 7.57, 16.02], [0.73, 4.23, 16.62], [-10.22, 7.73, 16.62], [-2.91, 7.89, 16.68], [-1.73, 5.44, 16.64], [-1.46, 2.76, 16.35], [-12.51, 5.42, 16.66], [-5.41, 9.0, 16.64], [-5.1, 6.36, 16.36], [-4.16, 3.02, 16.74], [-7.73, 6.61, 16.65], [-6.69, 4.17, 16.57], [-9.85, 5.05, 16.21], [-2.35, 1.95, 12.71]]}, "notes_on_the_results": {"doubts": ["For H as an interstitial, at the interface: in r²SCAN, the cell without the defect is magnetic, which may be an artefact.", "For H as an interstitial, at the interface: the final single point at its lowest form is magnetic, which lowers it by 0.12 eV in r²SCAN, and it wasn't relaxed in that state.", "For H as an interstitial, at the interface: the final single point at its highest point along [010] is magnetic, which lowers it by 0.17 eV in r²SCAN, and it wasn't relaxed in that state.", "For H as an interstitial, at the interface: the final single point at its highest point along [-100] is magnetic, which lowers it by 0.17 eV in r²SCAN, and it wasn't relaxed in that state."]}, "run_times": ["search for forms and paths on the learned potential PET-MAD, 2 runs (151 atoms): 41 to 3,938 s each on 16 vCPUs (AMD EPYC).", "r²SCAN relaxations of forms, paths and saddles in the DFT code, 17 runs (151 atoms): 30 to 242 s each on one H100.", "force constants on the learned potential PET-MAD, from which DFT's optimiser starts, 14 runs (151 atoms): 34 to 171 s each on 8 vCPUs (AMD EPYC, Intel Xeon).", "search for forms and paths on the learned potential PET-MAD, 17 runs (97 to 151 atoms): 3 to 2,791 s each on 8 vCPUs (AMD EPYC, Intel Xeon).", "r²SCAN single point, with a search for lower electronic states, in the DFT code, 10 runs (150 to 151 atoms): 209 to 306 s each on one H100.", "PBEsol stresses of the perfect crystal, for its lattice, in the DFT code (6 atoms): 51 s on 16 vCPUs (AMD EPYC).", "PBEsol single point, with a search for lower electronic states, in the DFT code, 4 runs (150 to 151 atoms): 27 to 36 s each on one H100.", "RPBE stresses of the perfect crystal, for its lattice, in the DFT code (6 atoms): 49 s on 16 vCPUs (AMD EPYC).", "RPBE single point, with a search for lower electronic states, in the DFT code, 4 runs (150 to 151 atoms): 40 to 59 s each on one H100.", "r²SCAN relaxations of forms, paths and saddles in the DFT code, 2 runs (97 atoms): 174 to 926 s each on 8 vCPUs (AMD EPYC, Intel Xeon).", "r²SCAN single point, with a search for lower electronic states, in the DFT code, 3 runs (96 to 97 atoms): 347 to 665 s each on 8 vCPUs (AMD EPYC).", "PBEsol single point, with a search for lower electronic states, in the DFT code, 3 runs (96 to 97 atoms): 184 to 675 s each on 8 vCPUs (AMD EPYC, Intel Xeon).", "RPBE single point, with a search for lower electronic states, in the DFT code, 3 runs (96 to 97 atoms): 164 to 230 s each on 8 vCPUs (AMD EPYC)."]}